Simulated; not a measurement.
{"series": "Decomposition of Al(MeCp)(L)2 in the gas", "what_changes": "the ligand L", "about": "These values are gathered from the members' own records, and the series may have further members that aren't given here. A pair of members is compared in the methods that have both. The methods disagree on it if two put it in opposite orders, each by more than any stated margin, and it's otherwise too close to tell if one is within that margin. Signs are counted likewise. A percentage is null where the mean size is within the margin. Agreement between methods doesn't show that they're right.", "quantities": [{"quantity": "log10 of the forward rate per second of the first step of decomposition, or of a ceiling on it, at 300 °C", "methods_and_checks": ["Single points in Gaussian bases in the DFT code, on PBE0-D3(BJ) structures, for the single steps that a search with the learned potential OrbMol-v2 found likeliest. Saddles have transition-state theory's rates, and bonds that break without one a ceiling, from rejoining at every collision. The rates are for 10 Pa of the vapour in 100 Pa of N2, and are forward ones alone, so less is lost where the products rejoin. Surfaces, chains and routes of several steps aren't counted, and can be far faster. Against 5 measured rates of silanes' and aluminium alkyls' eliminations at high pressure, the rates were off by a mean factor of 18.1 in ωB97M-V, 19.8 in PBE0-D3(BJ) and 86.0 in r²SCAN-D4. As free-energy barriers, in ωB97M-V, 8 differences between them of over 0.2 eV (0.68 on average) were 29% off, and 100% had the right sign. So ωB97M-V missed our pass mark (tenfold, with differences under 50% off and 85% right in sign). No transition metal's rate was checked, nor the slowing at low pressure."], "members": [{"member": "Al(C2H5)2(MeCp)", "note": "In ωB97M-V at 300 °C the fastest is Al(C2H5)2(MeCp) → AlH(C2H5)(MeCp) + C2H4, which has the rate of its saddle. It's for single molecules, with no oligomer counted.", "ωB97M-V": -2.2, "PBE0-D3(BJ)": -1.4, "r²SCAN-D4": -0.2, "ωB97M(2)": -2.4, "CCSD(T)": -2.1}, {"member": "Al(CH3CH(CH2)CH3)2(MeCp)", "note": "In ωB97M-V at 300 °C the fastest is Al(CH3CH(CH2)CH3)2(MeCp) → AlH(CH3CH(CH2)CH3)(MeCp) + CH3C(CH2)CH3, which has the rate of its saddle. It's for single molecules, with no oligomer counted.", "ωB97M-V": -0.1, "PBE0-D3(BJ)": 0.7, "r²SCAN-D4": 1.9, "ωB97M(2)": -0.3, "CCSD(T)": -0.2}, {"member": "Al(MeCp)(CH3)2", "note": "In ωB97M-V at 300 °C the fastest is Al(MeCp)(CH3)2 → AlH(CH3)2 + cyclo[C(CH2)CHCHCHCH], which has only a ceiling. It's for single molecules, with no oligomer counted.", "ωB97M-V": -4.8, "PBE0-D3(BJ)": -3.9, "r²SCAN-D4": -2.6, "ωB97M(2)": -4.6, "CCSD(T)": -3.9}, {"member": "Al(MeCp)Cl2", "note": "In ωB97M-V at 300 °C the fastest is Al(MeCp)Cl2 → AlHCl2 + cyclo[C(CH2)CHCHCHCH], which has only a ceiling. It's for single molecules, with no oligomer counted.", "ωB97M-V": -7.4, "PBE0-D3(BJ)": -6.3, "r²SCAN-D4": -4.7, "ωB97M(2)": -7.0, "CCSD(T)": -6.3}, {"member": "Al(MeCp)I2", "note": "In ωB97M-V at 300 °C the fastest is Al(MeCp)I2 → AlHI2 + cyclo[C(CH2)CHCHCHCH], which has only a ceiling. It's for single molecules, with no oligomer counted.", "ωB97M-V": -7.4, "PBE0-D3(BJ)": -6.2, "r²SCAN-D4": -4.7, "ωB97M(2)": -6.9, "CCSD(T)": -6.3}, {"member": "Al(N(CH3)2)2(MeCp)", "note": "In ωB97M-V at 300 °C the fastest is Al(N(CH3)2)2(MeCp) → Al(cyclo[C(CH2)CHCHCHCH])(N(CH3)2) + HN(CH3)2, which has only a ceiling. It's for single molecules, with no oligomer counted.", "ωB97M-V": -2.3, "PBE0-D3(BJ)": -1.5, "r²SCAN-D4": -1.4, "ωB97M(2)": -1.9, "CCSD(T)": -1.6}, {"member": "AlH2(MeCp)", "note": "In ωB97M-V at 300 °C the fastest is AlH2(MeCp) → AlH3 + cyclo[C(CH2)CHCHCHCH], which has only a ceiling. It's for single molecules, with no oligomer counted.", "ωB97M-V": -5.3, "PBE0-D3(BJ)": -4.4, "r²SCAN-D4": -3.3, "ωB97M(2)": -5.1, "CCSD(T)": -4.4}], "agreement": {"margin": 0.5, "all methods": {"on_each_member's_sign": {"agree": 5, "disagree": 0, "too_close_to_tell": 2}, "on_each_pair's_order": {"agree": 18, "disagree": 0, "too_close_to_tell": 3}}, "PBE0-D3(BJ) against ωB97M-V": {"on_each_member's_sign": {"agree": 6, "disagree": 0, "too_close_to_tell": 1}, "on_each_pair's_order": {"agree": 18, "disagree": 0, "too_close_to_tell": 3}, "mean_difference": 0.929, "mean_absolute_difference_as_percent_of_the_mean_size": 22.0, "mean_absolute_difference_in_changes_between_members_as_percent_of_their_mean_size": 5.4}, "r²SCAN-D4 against ωB97M-V": {"on_each_member's_sign": {"agree": 5, "disagree": 0, "too_close_to_tell": 2}, "on_each_pair's_order": {"agree": 18, "disagree": 0, "too_close_to_tell": 3}, "mean_difference": 2.07, "mean_absolute_difference_as_percent_of_the_mean_size": 49.2, "mean_absolute_difference_in_changes_between_members_as_percent_of_their_mean_size": 19.8}, "ωB97M(2) against ωB97M-V": {"on_each_member's_sign": {"agree": 6, "disagree": 0, "too_close_to_tell": 1}, "on_each_pair's_order": {"agree": 18, "disagree": 0, "too_close_to_tell": 3}, "mean_difference": 0.186, "mean_absolute_difference_as_percent_of_the_mean_size": 7.1, "mean_absolute_difference_in_changes_between_members_as_percent_of_their_mean_size": 9.9}, "CCSD(T) against ωB97M-V": {"on_each_member's_sign": {"agree": 6, "disagree": 0, "too_close_to_tell": 1}, "on_each_pair's_order": {"agree": 18, "disagree": 0, "too_close_to_tell": 3}, "mean_difference": 0.671, "mean_absolute_difference_as_percent_of_the_mean_size": 16.6, "mean_absolute_difference_in_changes_between_members_as_percent_of_their_mean_size": 16.4}}}]}